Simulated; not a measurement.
{"formula": "PbAl12O19", "space_group": "P6_3/mmc", "property": "elastic stiffness", "method": {"name": "r²SCAN, from the stresses under small strains with the atoms relaxed, at 0 K", "program": "dft", "known_error": "In our tests of r²SCAN on semiconductors and insulators without moments, the bulk modulus was typically 6% from the measured one (167 crystals), and the shear modulus 4%, mostly too high (57)."}, "notes": ["The values leave out spin–orbit coupling.", "The remaining notes are on the crystal's structure and ground state.", "The gap in r²SCAN is typically 20 to 30% too narrow, by our tests.", "With spin–orbit coupling a gap in r²SCAN is usually too narrow, so it needn't be nearer the real one than the gap without."], "caution": "Some of these results are doubtful; see the notes after them.", "values": {"bulk_modulus_GPa": null, "shear_modulus_GPa": null, "young_modulus_GPa": null, "poisson_ratio": null, "elastically_stable": null, "elastic_constants_GPa": null, "density_g_per_cm3": 4.68}, "measured": ["Measured: density 4590 kg/m³."], "structure": {"cell": {"a": 5.579, "c": 21.957}, "sites": [["Pb", "2c", "1/3", "2/3", 0.25], ["Al", "2a", 0, 0, 0], ["Al", "2b", 0, 0, 0.25], ["Al", "4f", "1/3", "2/3", 0.5285], ["Al", "4f", "1/3", "2/3", 0.6904], ["Al", "12k", 0.168, 0.336, 0.1085], ["O", "4e", 0, 0, 0.1494], ["O", "4f", "1/3", "2/3", 0.0541], ["O", "6h", 0.8179, 0.6358, 0.25], ["O", "12k", 0.1547, 0.3094, 0.5519], ["O", "12k", 0.4986, 0.9972, 0.1474]], "relaxed_in": "r²SCAN", "starting_structure": "a calculated one from the Materials Cloud three-dimensional crystals database, as copied in the data set Massive Atomic Diversity"}, "ground_state": {"method": "r²SCAN", "program": "dft", "energy_above_hull_meV_per_atom": 6, "magnetic_order": "none"}, "notes_on_the_results": {"notes": ["A strain of about 1% moves atoms by up to 0.23 Å, too far for the stresses to be taken as linear in it, so there are no reliable elastic constants. The crystal is very soft along that motion, or unstable. Atoms of the site Al2, counting that element's sites in the structure's order, move furthest, one of them roughly along c, under the strain ε₁ = −0.3%, ε₂ = −0.8%, ε₄ = −0.8%, ε₅ = +1.3%, ε₆ = −0.9% (x along a and y in the plane of a and b).", "A linear fit to the stresses all the same gives, in GPa, C₁₁ = 424, C₁₂ = 181, C₁₃ = 100, C₃₃ = 370, C₄₄ = 111 (atoms relaxed under strains of about 1%, x along a and y in the plane of a and b). Hill's mean of those gives a bulk modulus of 218 GPa and a shear modulus of 123 GPa. These numbers may be far off, and don't count as results.", "The remaining notes are on the crystal's structure and ground state.", "The ground state's band edges weren't searched for again with spin–orbit coupling, so its gap with that may be too wide."]}, "run_times": {"this_property": ["r²SCAN relaxation in a fixed cell for the elastic constants, 4 runs (64 atoms, 54 k-points): from 28 s (4 steps) to 1.7 min (11 steps) on 16 vCPUs (AMD EPYC), summing to 4.3 min."]}}